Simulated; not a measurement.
{"formula": "SrRhPt", "space_group": "Imma", "property": "Bader charges", "method": {"name": "r²SCAN, with Bader's analysis of the density", "program": "our DFT code", "known_error": "In our tests on over 100 crystals, our DFT code's and VASP's mean charges of an element differed by 0.01 e in the median, and by about 0.3 e at most, in perchlorates, where our DFT code's match a calculation with all the electrons."}, "notes": ["A Bader charge is not an oxidation state: in a salt it's usually smaller, and in an alloy it also counts how the atoms share the space.", "Our own script averages the atoms' charges, and gives any maximum of the density on a bond between two like atoms of a non-metal or metalloid to those atoms.", "Electrons between the atoms, as in an electride, count as an atom's unless the density has a maximum there.", "The values leave out spin–orbit coupling."], "structure": {"cell": {"a": 5.46, "b": 5.47, "c": 7.77}, "sites": [["Sr", "4e", 0, 0.25, 0.6241], ["Rh", "4c", 0.25, 0.25, 0.25], ["Pt", "4a", 0, 0, 0]], "relaxed_in": "r²SCAN", "starting_structure": "a calculated one from the Alexandria database"}, "values": {"mean_charges_e": {"Sr": 1.33, "Rh": -0.5, "Pt": -0.83}, "mean_basin_volumes_Å3": {"Sr": 16.5, "Rh": 19.6, "Pt": 21.9}}, "ground_state": {"method": "r²SCAN", "program": "our DFT code", "energy_above_hull_meV_per_atom": 0, "magnetic_order": "none"}, "run_times": {"this_property": ["Our DFT code, r²SCAN single point with Bader charges (6 atoms, 9×9×9 k-mesh): 21 s on 4 vCPUs (AMD EPYC)."]}}